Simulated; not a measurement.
{"formula": "MnSO4", "space_group": "Cmcm", "property": "the formation energy and the cohesive energy", "method": {"name": "the RPA on formation and cohesion, starting from the crystal as relaxed in r²SCAN+U (U = 1.7 eV on Mn)", "program": "VASP 6.6.1", "as_run": ["VASP calculated the energy by the RPA, with exact exchange, on r²SCAN's orbitals, for the structure that r²SCAN+U relaxed, and moved no atom."], "by_quantity": ["formation energy: RPA; from α-Mn and O₂ molecules", "cohesive energy: RPA"], "in_general": "Exact exchange plus correlation in the random-phase approximation (RPA), on r²SCAN's orbitals, for the relaxed crystal, its elements and most free atoms, without vibrations. It takes metals and magnets. In our tests it missed 41 measured formation enthalpies by 0.05 eV per atom on average, and r²SCAN by 0.07. Twelve light insulators' cohesive energies were 0.1 to 0.4 eV per atom below the measurements in Goldzak et al. (2022). VASP gives the exchange and correlation energies. In a second check, our DFT code repeats them for the crystal and most elements, but no free atom. Our own scripts combine and extrapolate runs with several cutoffs, k-meshes, boxes and frozen cores.", "caveats": ["In our tests on six magnetic compounds with O, S or F and no f element, VASP's RPA missed the measured formation enthalpies by 0.05 eV per atom on average (r²SCAN by 0.08), and bound NiO 0.12 too weakly.", "The error is judged from the changes with the k-mesh and from tests against a second program. The cohesive energy's error also has an allowance for the free atoms, which is largest, and partly a guess, for an open d shell. Both errors leave out the RPA's own error.", "The RPA's orbitals, r²SCAN's and not PBEsol's, were chosen here partly because they matched measured energies and volumes slightly better, in tests that may have included this crystal."]}, "notes": ["VASP calculated the energy by the RPA, with exact exchange, on r²SCAN's orbitals, for the structure that r²SCAN+U relaxed, and moved no atom.", "In our tests on six magnetic compounds with O, S or F and no f element, VASP's RPA missed the measured formation enthalpies by 0.05 eV per atom on average (r²SCAN by 0.08), and bound NiO 0.12 too weakly. Our DFT code's RPA bound NiO and MnO 0.03 and 0.09 more weakly than VASP's did, so a formation energy's error allows 0.03 eV for each μB.", "The error is judged from the changes with the k-mesh and from tests against a second program. The cohesive energy's error also has an allowance for the free atoms, which is largest, and partly a guess, for an open d shell. Both errors leave out the RPA's own error. The calculations went as far as 32 k-points for MnSO₄, with reduced cutoffs on the finest mesh."], "values": {"formation_energy_by_the_RPA_in_eV_per_atom": "-1.75 (from α-Mn and O₂ molecules)", "cohesive_energy_by_the_RPA_in_eV_per_atom": 4.25}, "structure": {"cell": {"a": 5.285, "b": 8.078, "c": 6.826}, "sites": [["Mn", "4a", 0, 0, 0], ["S", "4c", 0, 0.3536, 0.25], ["O", "8f", 0, 0.2544, 0.0709], ["O", "8g", 0.2302, 0.4622, 0.25]], "relaxed_in": "r²SCAN+U (U = 1.7 eV on Mn)", "starting_structure": "a measured one from the Crystallography Open Database"}, "notes_on_the_results": {"notes": ["Formation energy by the RPA: −1.75 ± 0.04 eV per atom, from α-Mn (space group I-43m), orthorhombic S₈ (space group Fddd) and O₂ molecules, whose energies were found beforehand. That form of Mn is over our size limit for this set-up of the RPA, so its energy is taken as that of antiferromagnetic γ-Mn (space group I4/mmm), less the 64 meV per atom by which PBE puts that above it. r²SCAN makes the moments of metallic Mn too large, so the magnetic part of its energy is the RPA's on PBEsol's orbitals, which in VASP lowers the metal's energy by 0.03 eV for each Mn atom. That form of S is over our size limit for this set-up of the RPA, so its energy is taken as that of rhombohedral S₆ (space group R-3), less the 40 meV per atom by which r²SCAN+rVV10 puts that above it. Solid S is as r²SCAN+rVV10 relaxed it, and Mn as PBE did.", "r²SCAN+U itself gives a formation energy of −1.848 eV per atom, from Mn's fitted energy and O₂'s fitted energy.", "Cohesive energy by the RPA: 4.25 ± 0.06 eV per atom, from free atoms, without zero-point motion. For comparison, it gives 2.46 for α-Mn, 2.73 for orthorhombic S₈ and 2.46 for O₂ molecules, in eV per atom.", "On the same structure as the RPA, exact exchange alone gives 2.3 eV per atom.", "MnSO₄ was run with spin, in the magnetic order that it was relaxed in, and r²SCAN's orbitals give it up to 4.5 μB on an atom."], "on_the_method": {"uncertainty_of_the_calculation": {"formation energy": "0.04 eV per atom", "cohesive energy": "0.06 eV per atom"}}}, "run_times": {"this_calculation": ["Choice of k-meshes: 1 s on 4 vCPUs (AMD EPYC).", "VASP, r²SCAN ground state, 2 runs (12 atoms, spin-polarised): 60 s (2×2×2 k-mesh) and 7.0 min (6×6×6 k-mesh) on 16 vCPUs (AMD EPYC).", "VASP, RPA@r²SCAN total energy with its ground state (12 atoms, 2×2×2 k-mesh, 540 eV cutoff, all bands, 360 eV response cutoff, spin-polarised): 2.9 h on 32 vCPUs (AMD EPYC).", "VASP, RPA@r²SCAN total energy at reduced cutoffs with its ground state (12 atoms, 2×2×2 k-mesh, 400 eV cutoff, bands to 220 eV, 150 eV response cutoff, spin-polarised): 14 min on 16 vCPUs (AMD EPYC).", "VASP, RPA@r²SCAN total energy at reduced cutoffs with its ground state, 2 runs (12 atoms, 400 eV cutoff, bands to 220 eV, 150 eV response cutoff, spin-polarised): 16 min (18 k-points) and 47 min (32 k-points) on 32 vCPUs (AMD EPYC).", "Together these used 131 vCPU-hours."]}}